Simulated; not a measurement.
{"formula": "CrZrNbO6", "space_group": "P4_2nm", "property": "magnetic ordering temperature, exchange couplings and magnons", "method": {"name": "r²SCAN+U (U = 1 eV on Cr) fit to collinear orders' energies, with a classical Monte Carlo", "program": "The DFT code and UppASD 6.0.2", "known_error": "On oxides and fluorides with a U it was mostly too low, and came within a quarter of the measured ordering temperature for 7 of 9 in our first test but only 1 of 11 in a second, where it gave 0.1 to 2 times the measured one, and it was far too high for a ferromagnetic iodide."}, "notes": ["These values belong to the calculated collinear order, which may well not be the real one, and another order would have others.", "The couplings are from the energies of collinear orders, with the relaxed crystal held. 14 runs were made, in cells of up to 36 atoms. The k-meshes have 24 to 75 points.", "The model leaves out anisotropy, which can hold a collinear order against a small gain.", "The Curie–Weiss temperature is much rougher than an ordering temperature, and can have the wrong sign where couplings compete.", "A coupling's neighbours are the number of such pairs that an atom of its first site has, on average.", "With the same couplings, quantum spins S would have mean-field and Curie–Weiss temperatures (S + 1)/S times as large as these classical ones.", "With a U the couplings and magnons may still be too strong. Classical spins order too low, which can hide that in the temperature.", "The remaining notes are on the crystal's structure and ground state.", "In our tests on oxides, the gap in r²SCAN with a U missed measured ones by 0.5 eV on average, and was about as often too wide as too narrow.", "r²SCAN+U can choose the wrong magnetic order, or give one to a crystal that really has none."], "caution": "Some of these results are doubtful; see the notes after them.", "structure": {"cell": {"a": 4.724, "c": 9.301}, "sites": [["Cr", "2a", 0, 0, 0], ["Zr", "2a", 0, 0, 0.3303], ["Nb", "2a", 0, 0, 0.6655], ["O", "4c", 0.1875, 0.1875, 0.8337], ["O", "4c", 0.1989, 0.1989, 0.5098], ["O", "4c", 0.2002, 0.2002, 0.1609]], "relaxed_in": "r²SCAN+U (U = 1 eV on Cr)", "starting_structure": "a calculated one from the Alexandria database"}, "values": {"neel_temperature_K": null, "mean_field_temperature_K": null, "curie_weiss_temperature_K": -8.8, "model_keeps_the_order": false, "magnon_bandwidth_meV": null, "mean_spins_with_what_they_induce_μB": {"Cr": 3.0}, "chief_couplings": [{"pair": "Cr–Cr", "distance_Å": 4.72, "neighbours": 4, "spins": "half opposed", "J_meV": -0.03}, {"pair": "Cr–Cr", "distance_Å": 5.73, "neighbours": 4, "spins": "half opposed", "J_meV": -0.25}, {"pair": "Cr–Cr", "distance_Å": 5.73, "neighbours": 4, "spins": "half opposed", "J_meV": 0.02}, {"pair": "Cr–Cr", "distance_Å": 6.68, "neighbours": 2, "spins": "opposed", "J_meV": -0.63}, {"pair": "Cr–Cr", "distance_Å": 9.3, "neighbours": 2, "spins": "parallel", "J_meV": 0.01}]}, "ground_state": {"method": "r²SCAN+U", "program": "dft", "energy_above_hull_meV_per_atom": 40, "magnetic_order": "antiferromagnetic"}, "notes_on_the_results": {"notes": ["They are fitted to E = −Σ J e·e over pairs of unit vectors, so a positive J favours parallel spins. There are 5 couplings, out to 9.3 Å, which take in those of longer bonds. The fit has no separate term for 3 bonds within that reach, the shortest at 6.68 Å, so their couplings are either missing or taken in by others. The fit misses the energies by 0.00 meV per spin, where those energies span 1.8 meV per spin.", "All of one atom's couplings add up to: Cr +1.28 meV. In such a sum each counts as positive where it favours this order. In the model, parallel spins lie 1.8 meV per spin above this order, with the structure held.", "Cooled in UppASD, the model ends in a spiral or canted state, 0.04 meV per spin below this order. That gain is 6.0% of the cooled state's energy. In that state the Cr–Cr pairs at 5.73 Å that are parallel in this order have a mean cosine of −0.17, and the Cr–Cr pairs at 5.73 Å that are opposed in this order have a mean cosine of −0.17.", "In a classical Monte Carlo (UppASD) the cooled state orders at 0.88 K, against 5.3 K in mean field. Since that state isn't the collinear order that was calculated, neither of its temperatures is given as a value. Many other orders have almost the same energy, and the order in which the simulated sample began may only be frozen in, so the Monte Carlo's figure is an upper bound."]}, "run_times": {"this_property": ["r²SCAN+U single point, 5 runs (36 atoms, spin-polarised): from 18 s (24 k-points) to 33 s (32 k-points) on 16 vCPUs (AMD EPYC), summing to 2.2 min.", "r²SCAN+U single point, 9 runs (spin-polarised): from 25 s (18 atoms, 75 k-points) to 64 s (36 atoms, 32 k-points) on 4 vCPUs (AMD EPYC), summing to 7.0 min.", "UppASD, classical Heisenberg Monte Carlo temperature scan with the model's ground state (4 spins and 32 couplings per cell, supercells of some thousands of spins): 27 s on 16 vCPUs (AMD EPYC).", "Together these used 71 vCPU-minutes."]}}